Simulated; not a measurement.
{"formula": "CuAuIn2S4", "space_group": "Fmm2", "property": "point defect", "of": {"defect": "In vacancy"}, "method": {"name": "r²SCAN supercell at one k-point, searched from several starting structures in PBEsol, corrected for its size, and set against HSE06's band edges", "program": "VASP 6.6.1, with our DFT code for the band edges and the permittivity, and pydefect 0.10.1 for the correction"}, "notes": ["Charges from +3 to −3 were calculated, in a supercell of 48 atoms whose images lie 10.6 Å apart. There, at one mean-value k-point, away from Γ, VASP relaxed 37 defect structures with PBEsol, and then, with r²SCAN, the best at each charge that the defect held. A relaxation stops, often at its first step in the second functional, once it is predicted to gain under 4 meV more in the first or 8 meV in the second, and that gain is counted. One that runs out of steps may have up to 50 meV left. The size correction (after Kumagai and Oba) uses a static permittivity of 10.2 to 12.8 by axis.", "The remaining notes are on the crystal's structure and ground state.", "r²SCAN puts Cu's and Ag's filled d levels too high, so such a compound's gap is typically 0.6 to 1.1 eV too narrow, and can close."], "caution": "Some of these results are doubtful; see the notes after them.", "values": {"host_band_gap_eV": 1.75, "stable_charges": null, "transition_levels": [{"charges": "0/-2", "above_valence_band_eV": null, "below_conduction_band_eV": null}, {"charges": "-2/-3", "above_valence_band_eV": null, "below_conduction_band_eV": null}], "formation_energy_with_fermi_level_at_valence_band_top_eV": {"+1": 1.92, "0": null, "-2": null, "-3": null}, "formation_energy_with_fermi_level_in_mid_gap_eV": null, "growth_for_these_energies": {"favours_the_defect": "most", "chemical_potentials_from_elements_at_0_K_eV": {"In": -1.77}, "in_equilibrium_with": ["the phases into which the crystal would decompose, in its place", "solid AuInS₂ from OQMD", "solid CuInS₂ from the Materials Project", "solid AuS from our own calculations", "solid CuIn₅S₈ from the Materials Project"]}, "opposite_growth": {"chemical_potentials_from_elements_at_0_K_eV": {"In": -1.36}, "in_equilibrium_with": ["the phases into which the crystal would decompose, in its place", "elemental Au", "solid AuInS₂ from OQMD", "solid CuInS₂ from the Materials Project", "solid CuIn₅S₈ from the Materials Project"], "adds_to_formation_energy_eV": 0.41}, "unpaired_electrons": {"0": 1, "-2": null, "-3": null}}, "structure": {"cell": {"a": 7.994, "b": 7.987, "c": 11.441}, "sites": [["Cu", "4a", 0, 0, 0], ["Au", "4a", 0, 0, 0.4008], ["In", "8b", 0.25, 0.25, 0.2263], ["S", "8c", 0, 0.2469, 0.0972], ["S", "8d", 0.2151, 0, 0.8612]], "relaxed_in": "r²SCAN", "starting_structure": "a calculated one from the Alexandria database"}, "ground_state": {"method": "r²SCAN", "program": "our DFT code", "energy_above_hull_meV_per_atom": 51, "magnetic_order": "none"}, "notes_on_the_results": {"notes": ["Aligned by the mean electrostatic potential, HSE06's valence-band top lies 0.65 eV below r²SCAN's, and its conduction-band bottom 0.12 eV above r²SCAN's, whose gap is 0.98 eV with the supercell's settings. These values leave out spin–orbit coupling, which hardly changes the ground state's gap. Unless it is said below, a deep level stays put while those edges move, so its depth changes by that edge's shift.", "It isn't clear whether one of its orbitals shifts with a band edge from r²SCAN to HSE06, which leaves its donor level (between 1.29 and 1.75 eV below the conduction-band bottom) and its acceptor level unsettled.", "At a charge of −3, one Au atom nearby moves 1.4 Å, and then has 2 S at 2.31 Å, while one other Au atom moves 1.4 Å. At a charge of 0, with one unpaired electron and 53% of the atoms' spin on one Cu, one Au and two S, one S atom nearby moves 1.3 Å towards the site, and then has 1 S at 2.13 Å and 1 Au at 2.35 Å, while one other S atom moves 0.9 Å.", "At a charge of −1 it or the atoms near it can rearrange, but the best such structure that was found seems to miss being stable by 0.04 eV (which isn't settled) where it comes nearest: its 4 nearest S (at first 2.49 to 2.54 Å away) move by up to 0.1 Å outwards and 0.2 Å inwards.", "These energies put the crystal 51 meV per atom above its competing phases of other formulas, so it is taken as level with them, which narrows the chemical potentials' range or fixes them.", "At a charge of +1 and −1 at least one starting structure didn't settle, or rearranged the whole cell, and is left out. At a charge of −1 or above, the vacancy's holes can bond the anions around it in many ways. So further starting structures brought those anions together, or moved one towards the empty site. The most promising new structures, if any, were also relaxed in r²SCAN, and count where it finds them clearly lower. A still lower one isn't ruled out.", "This method gives each carrier all of its band edge's move from r²SCAN to HSE06, or none of it, though a carrier may really take a part. Carriers that several atoms near the defect share are given none, which may leave the calculated state too low at a charge of 0, −1 and −2. Carriers in a wide orbital are given all of it, which raises the calculated state by 1.3 eV at a charge of +3 and 0.7 eV at +2, and may be too much. So the energy at a charge of +3, +2, 0, −1 or −2 turns on that, and isn't settled. That leaves the list of stable charges, the formation energy in mid-gap and the level (0/−3) unsettled.", "At a charge of −2 the search missed a lower structure, that of the next charge, so its energy and levels aren't settled. That charge may be the lowest in mid-gap, so the energy there isn't settled.", "With the Fermi level near enough to the conduction-band bottom its energy is below zero, so it would form until it had pushed the Fermi level back. No growth is in equilibrium with so unstable a crystal. Its own atoms' chemical potentials are on average 0.05 eV higher than those that are used, and one element's may be many times that, which would shift the formation energies, but not the levels.", "The size correction reaches 2.2 eV, so the energy at a charge of −3 is less sure. Only the nearest neighbours are listed, so longer bonds may be left out.", "Separate calculations, on this crystal or similar ones, suggest that, at a charge of −1, −2 or −3, the vacancy may have a lower structure than this search found, in which an atom of another element has left its own site for the empty one. So the values that this is estimated to change most aren't given, and others may be off by some tenths of an eV. The other values and notes are for the structures that were found, which may persist behind a barrier that wasn't calculated."], "on_the_method": {"known_error": "This sort of defect wasn't checked systematically, but donors' levels deeper than 0.1 eV were 0.4 eV from measured ones on average, and anion vacancies' 0.6 eV; formation energies were 0.5 eV off for Schottky and Frenkel pairs, nearly all in halides, and a like calculation of neutral oxygen vacancies was 0.8 eV off."}}, "run_times": {"this_property": ["Our DFT code, r²SCAN single point (8 atoms, 4×4×4 k-mesh): 11 s on 4 vCPUs (Intel Xeon).", "Our DFT code, HSE06 single point with band energies (8 atoms, 75 k-points, bands at 1 k-point): 56 s on 16 vCPUs (Intel Xeon).", "Our DFT code, r²SCAN single point with band energies (8 atoms, 5×5×5 k-mesh, bands at 4 k-points): 10 s on 4 vCPUs (Intel Xeon).", "Our DFT code, r²SCAN DFPT Γ-point phonons, permittivity and Born charges with their ground state (8 atoms, 128 k-points, 432-point k-mesh for the density and further k-points of its own for the field's response): 2.1 min on 16 vCPUs (Intel Xeon).", "pydefect, finite-size charge corrections, 46 runs: 2 to 5 s each on 4 vCPUs, summing to 1.9 min.", "Its runs, timed or not, include those on the perfect crystal, and any on an element, but not those behind its hull of competing phases."]}}